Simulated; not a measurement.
{"material": "R3c LiTaO₃(11-20) on Fm-3m Ni(100)", "what": "A dielectric film's permittivity, and the inverse capacitance of its ideal interface, calculated in r²SCAN+rVV10", "check_against_measurements": "The interface capacitance from this method failed its check against measurements, so it is only an ideal, abrupt interface's and shouldn't be taken for a real device's. On six measured capacitors it did worse than guessing, being about 60 m²/F too low for two of amorphous Al₂O₃, for which sapphire stood in, and from 7 too low to 9 too high for the others. The permittivities were far better than guessing, but also missed the bars that were set beforehand: the static one through a few crystals with soft modes, and the electronic one narrowly.", "cell": {"method": "Both lattices are from r²SCAN+rVV10 in VASP, and the electrode is strained to fit the film. This is the pair's smallest fit, whose faces needn't be those that would grow. The learned potential PET-MAD, with D3's dispersion, relaxed 32 placings and chose the endings and how the two lie. The potential has no spin, so it held the electrode rigid, with stand-ins for any Fe or Co. r²SCAN+rVV10 in our DFT code then relaxed the stack to 0.01 eV/Å, within any symmetry that it nearly had, and with the electrode's last 3 Å held where that potential left it. In DFT the electrode started as a ferromagnet. It wasn't searched for unstable modes, and nothing tests whether the two would react.", "film": {"bulk_lattice_lengths_A": [5.113, 5.113, 13.757], "atoms": 90, "thickness_between_outer_atoms_A": 22.3, "plane_at_the_interface_before_relaxing": "3 O"}, "electrode": {"bulk_lattice_lengths_A": [3.469, 3.469, 3.469], "atoms": 42, "thickness_between_outer_atoms_A": 8.9, "plane_at_the_interface_before_relaxing": "7 Ni", "strain_in_the_plane": "+1.3% and −4.8%"}, "shortest_distance_across": "1.90 Å, from the electrode's Ni to the film's O"}, "definitions": "The permittivity is along the film's normal. For a film of thickness t, 1/C per area is t/(ε ε₀) plus this one interface's inverse capacitance, and a capacitor's other interface adds its own. t counts from where the film would begin if all its atoms had the density of its middle, and each Å by which that plane is moved into the film adds 11.29/ε m²/F. A negative value only means that the film acts thinner than t. The added oxide thickness is the same quantity in Å of SiO₂. The electrode's imperfect screening is included. A small part of that, the Fermi level's rise within its bands, was worked out from its levels outside the program. Here t counts from 1.06 Å above the electrode's highest atom. Our DFT code's own output counts t from the input's dielectric_boundary, midway between the two sides, and lacks that small part, so it prints another value.", "with_relaxed_ions": {"method": "r²SCAN+rVV10, on 5×4 k-points with 0.15 eV of Gaussian smearing. A charged sheet over the film draws in 3×10¹² electrons per cm², and the values come from a straight line through the potential's change in the film. The ions relax in its field, at 0 K, with the film free along its normal and in shear but clamped in its plane. Constant forces cancel those that the first relaxation left.", "program": "Our DFT code (PAW, 500 eV)", "known_error": "The permittivity was a median of 4% from measurements at room temperature, on 39 crystals, but four of the five measured above 30 came out 18 to 110% too high. The inverse capacitance failed its check, and in trials on about 40 stacks a thicker film, a tighter relaxation or an electrode's finer k-mesh moved it by up to 0.8 m²/F, but for one that then fell into another structure.", "warnings": ["Some of these results are doubtful; see the notes after them."], "moment_of_the_cell_bohr_magnetons": 30.2, "errors_from_the_lines_bend_and_any_leak_alone": {"permittivity": 2.0, "inverse_capacitance_m2_per_F": 0.08}, "static_permittivity": 51.5, "inverse_interface_capacitance_m2_per_F": -0.3, "added_oxide_thickness_A": -0.1, "notes_on_the_results": {"warnings": ["The gate stack's results may be inaccurate because the permittivity varies by 2.9% near the middle of the film. Use a thicker film of one material.", "So high a permittivity rests on a soft mode, and is very sensitive to the lattice and the temperature."]}}, "with_frozen_ions": {"method": "r²SCAN+rVV10, on 5×4 k-points with 0.15 eV of Gaussian smearing. A charged sheet over the film draws in 3×10¹² electrons per cm², and the values come from a straight line through the potential's change in the film. The ions are frozen.", "program": "Our DFT code (PAW, 500 eV)", "known_error": "The permittivity was 5% too high on average, against 36 measured crystals. This inverse capacitance wasn't compared with measurements. A k-mesh twice as fine moved it by up to 0.3 m²/F on ten electrodes. VASP repeated it within 0.5 on five of the six stacks that had a value in both codes.", "moment_of_the_cell_bohr_magnetons": 30.2, "errors_from_the_lines_bend_and_any_leak_alone": {"permittivity": 0.009, "inverse_capacitance_m2_per_F": 0.06}, "electronic_permittivity": 4.68, "inverse_interface_capacitance_m2_per_F": -1.3, "added_oxide_thickness_A": -0.5}, "bulk_crystal": {"method": "The dielectric response of the film's bulk crystal in r²SCAN+rVV10, along the film's normal, at 0 K and in a fixed cell", "program": "our DFT code", "known_error": "Against measurements, the electronic value was 5% too high on average (41 crystals). The static one was a median of 5% off (43), but up to 60% too high where a mode is soft, and over three times too high in rutile.", "pressure_at_this_lattice_GPa": 0.3, "static_permittivity": 37.6, "electronic_permittivity": 4.67}, "structure": {"about": "As relaxed above. The first 90 atoms are the film's.", "cell_in_the_plane_A": [[5.454, 0.0], [0.66, 7.446]], "symbols": "O O O Li Li Ta Ta O O O O O O Li Li Ta Ta O O O O O O Li Li Ta Ta O O O O O O Li Li Ta Ta O O O O O O Li Li Ta Ta O O O O O O Li Li Ta Ta O O O O O O Li Li Ta Ta O O O O O O Li Li Ta Ta O O O O O O Li Li Ta Ta O O O Ni Ni Ni Ni Ni Ni Ni Ni Ni Ni Ni Ni Ni Ni Ni Ni Ni Ni Ni Ni Ni Ni Ni Ni Ni Ni Ni Ni Ni Ni Ni Ni Ni Ni Ni Ni Ni Ni Ni Ni Ni Ni", "positions_A": "4.50 4.75 38.69; 0.58 1.58 38.56; 3.19 7.15 38.42; 5.61 7.45 38.00; 5.65 3.44 38.04; 2.15 1.47 37.64; 3.09 5.32 37.76; 2.36 3.43 37.64; 1.11 5.79 36.91; 4.01 1.14 36.71; 1.38 1.04 36.00; 3.81 5.63 36.08; 5.28 3.45 35.83; 3.24 3.86 35.02; 3.45 7.39 35.11; 5.73 5.36 35.29; 5.11 1.65 35.18; 5.55 7.14 34.57; 3.43 2.04 34.22; 1.72 4.78 34.22; 4.40 4.80 33.63; 0.68 1.97 33.51; 2.85 7.17 33.26; -0.04 0.02 32.64; 0.34 3.77 32.63; 2.45 1.66 32.58; 2.91 5.38 32.61; 2.49 3.47 31.96; 1.05 5.73 31.71; 4.01 1.06 31.60; 1.31 1.05 31.03; 3.78 5.73 30.96; 5.22 3.46 30.71; 3.09 3.78 30.05; 2.75 0.04 30.05; 5.61 5.38 30.06; 5.22 1.66 30.05; 5.56 7.17 29.40; 3.42 2.01 29.14; 1.66 4.78 29.06; 4.38 4.79 28.49; 0.69 2.00 28.41; 2.83 7.18 28.14; 0.01 0.04 27.50; 0.35 3.77 27.50; 2.51 1.66 27.49; 2.86 5.38 27.50; 2.49 3.46 26.84; 1.04 5.73 26.58; 4.03 1.06 26.50; 1.31 1.06 25.93; 3.76 5.73 25.85; 5.22 3.46 25.59; 3.07 3.78 24.93; 2.74 0.04 24.93; 5.58 5.38 24.94; 5.25 1.66 24.93; 5.55 7.18 24.28; 3.43 2.01 24.03; 1.64 4.78 23.94; 4.36 4.78 23.37; 0.70 2.01 23.29; 2.83 7.18 23.03; 0.02 0.03 22.38; 0.34 3.78 22.37; 2.53 1.67 22.38; 2.84 5.38 22.37; 2.49 3.45 21.72; 1.02 5.73 21.46; 4.05 1.07 21.39; 1.33 1.05 20.81; 3.74 5.72 20.73; 5.24 3.46 20.44; 3.06 3.83 19.78; 3.41 7.46 19.84; 5.57 5.38 19.80; 5.27 1.65 19.83; 5.51 7.20 19.19; 3.44 2.03 18.93; 1.63 4.83 18.81; 4.34 4.83 18.22; 0.73 1.94 18.17; 2.83 7.19 17.86; 6.09 7.44 17.35; 0.40 3.78 17.43; 2.59 1.58 17.31; 2.83 5.38 17.11; 2.40 3.45 16.78; 0.97 5.70 16.42; 4.25 1.23 16.42; 5.46 0.79 6.00; 3.86 0.26 7.77; 5.47 0.80 9.54; 3.87 0.27 11.30; 5.45 0.78 13.08; 3.76 0.22 14.87; 0.98 2.92 6.00; 4.83 2.39 7.77; 0.98 2.92 9.54; 4.83 2.39 11.31; 0.95 2.94 13.11; 4.89 2.38 14.92; 3.22 1.86 6.00; 1.62 1.33 7.77; 3.22 1.86 9.55; 1.61 1.33 11.32; 3.23 1.87 13.08; 1.61 1.33 14.71; 1.95 5.05 6.00; 5.79 4.52 7.77; 1.95 5.05 9.54; 5.79 4.51 11.31; 1.94 5.03 13.07; 5.72 4.57 14.92; 4.19 3.99 6.00; 2.58 3.45 7.77; 4.19 3.98 9.54; 2.58 3.45 11.31; 4.21 3.97 13.10; 2.59 3.43 14.88; 2.91 7.18 6.00; 1.31 6.65 7.77; 2.91 7.18 9.54; 1.31 6.64 11.30; 2.92 7.17 13.04; 1.42 6.67 14.85; 5.16 6.11 6.00; 3.55 5.58 7.77; 5.16 6.11 9.54; 3.56 5.58 11.32; 5.17 6.12 13.07; 3.57 5.56 14.75"}, "run_times": ["structure search with the learned potential PET-MAD and D3 (132 atoms): 312 s on 16 vCPUs (AMD EPYC).", "r²SCAN+rVV10 relaxation of the stack in our DFT code (132 atoms): 1,678 s on 32 vCPUs (AMD EPYC).", "r²SCAN+rVV10 gating of the stack with frozen ions in our DFT code (132 atoms): 1,750 s on 32 vCPUs (AMD EPYC).", "r²SCAN+rVV10 gating of the stack with relaxed ions in our DFT code (132 atoms): 4,423 s on 60 vCPUs (AMD EPYC).", "r²SCAN+rVV10 dielectric response of the bulk crystal in our DFT code (10 atoms): 53 s on 16 vCPUs (AMD EPYC)."]}